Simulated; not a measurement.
{"formula": "In7GaO12", "space_group": "C2/c", "property": "point defect", "of": {"defect": "F on O's site", "site": ["O", "8f", 0.1269, 0.3665, 0.0392]}, "method": {"name": "HSE06 supercell at one k-point, with the atoms held where r²SCAN left them after a search in PBEsol, and corrected for its size", "program": "VASP 6.6.1, with our DFT code for the band gap and the permittivities, and pydefect 0.10.1 for the correction", "known_error": "Twenty donors' levels were 0.13 eV from measured ones on average, but the eight deeper than 0.1 eV were 0.3 off and the worst 1.2."}, "notes": ["Charges from +1 to −1 were calculated, in a supercell of 80 atoms whose images lie 10.0 Å apart. There, at one mean-value k-point, away from Γ, VASP relaxed ten defect structures with PBEsol, and then, with r²SCAN, the best at each charge that the defect held. A relaxation stops, often at its first step in the second functional, once it is predicted to gain under 4 meV more in the first or 8 meV in the second, and that gain is counted. One that runs out of steps may have up to 50 meV left. The size correction (after Kumagai and Oba) uses a static permittivity of 10.8 to 11.0 by axis. Of three sites it is on the one that is lowest at a charge of +1, by 0.07 and 0.17 eV in PBEsol. Its other charges were started only there, and on another site its levels may differ. Of the six sites that O has, only three were calculated.", "Only the nearest neighbours are listed, so longer bonds may be left out.", "The remaining notes are on the crystal's structure and ground state.", "The gap of an oxide of Zn, Cd, In or tetravalent Sn in r²SCAN is often half the real one."], "caution": "Some of these results are doubtful; see the notes after them.", "values": {"host_band_gap_eV": 2.66, "stable_charges": [1, 0], "transition_levels": [{"charges": "+1/0", "above_valence_band_eV": 2.63, "below_conduction_band_eV": 0.02, "kind": "shallow donor"}]}, "structure": {"cell": {"a": 14.171, "b": 10.045, "c": 10.043, "beta": 134.84}, "sites": [["In", "4a", 0, 0, 0], ["In", "4e", 0, 0.2204, 0.25], ["In", "4e", 0, 0.7093, 0.25], ["In", "8f", 0.2148, 0.2512, 0.7178], ["In", "8f", 0.2446, 0.4973, 0.5299], ["Ga", "4b", 0, 0.5, 0], ["O", "8f", 0.0841, 0.3729, 0.4545], ["O", "8f", 0.098, 0.1341, 0.7419], ["O", "8f", 0.1269, 0.3665, 0.0392], ["O", "8f", 0.1336, 0.4155, 0.7617], ["O", "8f", 0.1346, 0.1396, 0.2293], ["O", "8f", 0.1398, 0.0983, 0.5065]], "relaxed_in": "r²SCAN", "starting_structure": "an ordered model of a disordered alloy, made by putting other elements into a structure from the Materials Project or the Crystallography Open Database and relaxing it with the learned potential PET-OMat"}, "ground_state": {"method": "r²SCAN", "program": "our DFT code", "energy_above_hull_meV_per_atom": 19, "magnetic_order": "none"}, "notes_on_the_results": {"notes": ["VASP then ran HSE06 on two of the defect's structures and on the perfect cell, with the atoms held. Those are the states that were stable in r²SCAN or might become so, and the hybrid hasn't tested any other charge. The valence-band top is the perfect cell's highest level, moved by r²SCAN's step from its k-point to the true top, and the gap of 2.7 eV is HSE06's by our DFT code.", "As the Fermi level rises through the gap, the defect's charge goes from +1 to 0. (+1/0) is shallow: no deeper state of its electron was found, and a hydrogen-like model with a calculated band mass of 0.21 free-electron masses binds it by roughly 0.024 eV. No negative state was found to be stable in the gap.", "Counting from the valence-band top, the study from r²SCAN's energies, in the same gap, has (+1/0) shallow, about 0.024 eV from the conduction-band bottom by a hydrogen-like model.", "At a charge of +1, it has 1 Ga at 2.23 Å, 3 In at 2.25 to 2.36 Å and 2 O at 2.64 to 2.68 Å, where O had 1 Ga at 2.05 Å, 3 In at 2.16 to 2.21 Å and 2 O at 2.69 Å.", "In HSE06 some of the charge is in a band at a charge of 0, so that state is left out.", "At a charge of −1 the extra electrons spread widely from each of the search's usual starting structures that settled in PBEsol, whose conduction band lies too low. So four distorted starting structures were relaxed again at a k-point where that band lies 1.59 eV higher. None gave a settled structure with those electrons localised in the gap. A DX centre isn't ruled out.", "These further numbers aren't settled. A state at a charge of 0 isn't counted, since some of the charge is in a band. If it is counted, then by HSE06's own states, at +1 and 0, (+1/0) lies 0.61 eV inside the conduction band. The energy of so spread an electron depends on the cell. At its one k-point, the perfect crystal's lowest empty level lies 0.95 eV above the conduction-band bottom, and the electron gains up to 0.13 eV by exchange with itself.", "A shallow level's depth isn't the hybrid's own, since the model takes its mass and permittivity from the study in r²SCAN. HSE06 often makes so wide a gap too narrow, by a few tenths of an eV or, in the widest, by over 2 eV, so levels may lie further from one edge or both than is given, and one just inside the true gap may be missed."]}, "run_times": {"this_property": ["Our DFT code, r²SCAN single point (40 atoms, 24 k-points): 13 s on 4 vCPUs (AMD EPYC).", "Our DFT code, HSE06 single point with band energies (40 atoms, 3×3×3 k-mesh, bands at 3 k-points): 5.2 min on 32 vCPUs (AMD EPYC).", "Our DFT code, r²SCAN single point with band energies (40 atoms, 32 k-points, bands at 4 k-points): 14 s on 16 vCPUs (AMD EPYC).", "Our DFT code, r²SCAN DFPT Γ-point phonons, permittivity and Born charges with their ground state (40 atoms, 3×3×3 k-mesh, further k-points of its own for the field's response): 6.8 min on 16 vCPUs (AMD EPYC).", "pydefect, finite-size charge corrections, 10 runs: 1 to 3 s each on 4 vCPUs (AMD EPYC), summing to 20 s.", "Its runs, timed or not, include those on the perfect crystal, and the semilocal search for the defect's structures."]}}